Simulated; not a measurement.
{"formula": "Mn3Ge", "space_group": "P6_3/mmc", "property": "relaxed structure and ground state", "method": {"name": "PBE0", "program": "dft", "in_general": "The crystal is relaxed with density functional theory in a plane-wave PAW code, using PBE0, a hybrid functional with a quarter of exact exchange, with spin. DFT starts from a learned potential's guess (PET-MAD or PET-OMat) where that lies near the starting structure, and from the starting structure too where the guess goes far. A few collinear magnetic orders are tried wherever a moment survives, and the relaxation keeps the starting symmetry unless such an order lowers it. All this is at 0 K, for perfectly ordered crystals, without zero-point energy, spin–orbit coupling, a Hubbard U or long-range dispersion forces. Here r²SCAN relaxes each crystal first and searches its magnetic orders. PBE0 then relaxes it again on a coarser k-mesh, and its energy is corrected to the usual mesh by the change that r²SCAN shows between the two. In HSE06, where we tested it, that leaves an error of about 2 meV per atom in an insulator, and up to 20 in a metal. Where both functionals give a crystal no moments and a gap of over 0.15 eV, and r²SCAN shows that the coarser mesh displaces its structure, that is corrected in the same way.", "caveats": ["In a magnetic alloy or element, PBE0 has several states of the d orbitals, and one of lower symmetry may lie below this one. In our tests in HSE06 one did in four of eight such metals, by 0.04 to 0.21 eV per atom. Opposed spins can themselves lower the symmetry and reach such a state, so the difference between the two orders may be off by as much.", "Real crystals have a little extra Mn on the Ge sites. This is the ideal Mn₃Ge."]}, "notes": ["In a magnetic alloy or element, PBE0 has several states of the d orbitals, and one of lower symmetry may lie below this one. In our tests in HSE06 one did in four of eight such metals, by 0.04 to 0.21 eV per atom. Opposed spins can themselves lower the symmetry and reach such a state, so the difference between the two orders may be off by as much.", "PBE0 began from r²SCAN's result, and ran on a coarser k-mesh. Its energy is corrected to the usual mesh by the change that r²SCAN shows between the two, which in a metal leaves it uncertain by 5 to 20 meV per atom."], "caution": "Some of these results are doubtful; see the notes after them.", "values": {"volume_Å3_per_atom": 16.29, "density_g_per_cm3": 6.05, "formation_energy_eV_per_atom": -0.079, "band_gap_eV": 0.0, "magnetic_order": "ferrimagnetic", "net_spin_moment_μB_per_formula_unit": 4.3, "largest_atomic_spin_moment_μB": 4.28}, "structure": {"cell": {"a": 5.755, "c": 4.544}, "sites": [["Mn", "6h", 0.8333, 0.6666, 0.25], ["Ge", "2c", "1/3", "2/3", 0.25]], "relaxed_in": "PBE0", "starting_structure": "a calculated one from the Materials Project", "before_relaxation": {"space_group": "P6_3/mmc", "cell": {"a": 5.178, "c": 4.178}, "sites": [["Mn", "6h", 0.8387, 0.6774, 0.25], ["Ge", "2c", "1/3", "2/3", 0.25]]}}, "notes_on_the_results": {"notes": ["Relaxed Mn₃Ge: space group P6_3/mmc, 8 atoms in the primitive cell, 16.29 Å³ per atom, 6.05 g/cm³", "Neighbours: Mn has 4 Ge (2 at 2.81 and 2 at 2.88 Å) and 8 Mn (4 at 2.81 and 4 at 2.88 Å) [anticuboctahedron]. Ge has 12 Mn (6 at 2.81 and 6 at 2.88 Å) [anticuboctahedron].", "Formation energy: −0.079 eV per atom, from antiferromagnetic δ-Mn (space group Im-3m, not its usual form) and Ge (space group Fd-3m).", "Magnetism: ferrimagnetic, with a net moment of 4.30 μB per formula unit (μ₀M = 0.769 T). Spins are opposed in 2/3 of the Mn–Mn pairs at 2.81 Å and in 2/3 at 2.88 Å. The moments within atomic spheres, whose radii are about 0.4 of each atom's shortest bond and so grow with it, are Mn 4.27 and −4.28; Ge −0.04 μB. r²SCAN searched the magnetic orders from 14 collinear starts, and its best with opposed spins was then relaxed in PBE0, as were parallel spins. In PBE0 it lies 97 meV per Mn below them, give or take 27 on these k-meshes. In r²SCAN itself, the best order with opposed spins lies 88 meV per Mn below parallel spins.", "This state shifts atoms by up to 0.06 Å, which is averaged out in the structure above.", "r²SCAN had relaxed the crystal to 13.66 Å³ per atom.", "Band gap (PBE0): none, so it is a metal."], "on_the_method": {"caveats": ["Its ground state is ferrimagnetic by opposed spins, unequal in size or number, on sites that are all alike in the starting structure."]}}, "run_times": {"this_calculation": ["r²SCAN single point, 14 runs (8 atoms, spin-polarised): from 28 s (150 k-points) to 1.9 min (392 k-points, light settings) on 4 vCPUs, summing to 16 min.", "r²SCAN single point, 10 runs (spin-polarised): from 13 s (16 atoms, 192 k-points, light settings) to 41 s (16 atoms, 550 k-points) on 16 vCPUs, summing to 4.3 min.", "r²SCAN relaxation, 4 runs (spin-polarised): from 29 s (8 atoms, 441 k-points, 5 steps) to 2.3 min (16 atoms, 180 k-points, 9 steps) on 16 vCPUs, summing to 5.8 min.", "PBE0 single point, 4 runs (8 atoms, 150 k-points, spin-polarised): 2.6 to 7.0 min each on 16 vCPUs, summing to 19 min.", "PBE0 relaxation, 3 runs (8 atoms, spin-polarised): from 5.1 min (90 k-points, 4 steps) to 11 min (150 k-points, 6 steps) on 16 vCPUs (AMD EPYC), summing to 22 min.", "Together these used 15 vCPU-hours."]}}